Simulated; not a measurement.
{"formula": "VPd9Au2", "space_group": "P4/mmm", "property": "altermagnetism and spin splitting", "method": {"name": "r²SCAN", "program": "dft", "known_error": "Its classing of a given order agreed with a second analysis for all 137 antiferromagnets in our tests, so it is as sure as the calculated order and structure."}, "notes": ["In the calculated order, spins are opposed in all of the V–V pairs at 3.93 Å and in none at 5.55 Å. The real crystal's pattern can be another.", "The values leave out spin–orbit coupling.", "The remaining notes are on the crystal's structure and ground state.", "r²SCAN can give a metal moments that are too large, or that the real one lacks, and can choose the wrong order."], "structure": {"cell": {"a": 3.926, "c": 11.829}, "sites": [["V", "1a", 0, 0, 0], ["Pd", "1c", 0.5, 0.5, 0], ["Pd", "2e", 0, 0.5, 0.5], ["Pd", "2h", 0.5, 0.5, 0.3273], ["Pd", "4i", 0, 0.5, 0.1568], ["Au", "2g", 0, 0, 0.3309]], "relaxed_in": "r²SCAN", "starting_structure": "a calculated one from the Alexandria database"}, "values": {"is_altermagnet": false, "largest_spin_moment_within_a_sphere_μB": 1.41}, "ground_state": {"method": "r²SCAN", "program": "dft", "energy_above_hull_meV_per_atom": 14, "magnetic_order": "antiferromagnetic"}, "notes_on_the_results": {"notes": ["It isn't an altermagnet, since a translation takes one spin's atoms to the other's, which makes the two spins' bands the same at every k-point. None of the orders that were searched is one."]}}